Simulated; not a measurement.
{"formula": "Hf3Ni20B6", "space_group": "Fm-3m", "property": "Bader charges", "method": {"name": "r²SCAN, with Bader's analysis of the density", "program": "our DFT code", "known_error": "In our tests on over 100 crystals, our DFT code's and VASP's mean charges of an element differed by 0.01 e in the median, and by about 0.3 e at most, in perchlorates, where our DFT code's match a calculation with all the electrons."}, "notes": ["Sites are numbered by element in the order of the structure's list, and are given only where an element's atoms differ by 0.05 e or more.", "A Bader charge is not an oxidation state: in a salt it's usually smaller, and in an alloy it also counts how the atoms share the space.", "Our own script averages the atoms' charges, and gives any maximum of the density on a bond between two like atoms of a non-metal or metalloid to those atoms.", "Electrons between the atoms, as in an electride, count as an atom's unless the density has a maximum there.", "The values leave out spin–orbit coupling."], "structure": {"cell": {"a": 10.573}, "sites": [["Hf", "4a", 0, 0, 0], ["Hf", "8c", 0.25, 0.25, 0.25], ["Ni", "32f", 0.386, 0.386, 0.386], ["Ni", "48h", 0, 0.1724, 0.1724], ["B", "24e", 0.2671, 0, 0]], "relaxed_in": "r²SCAN", "starting_structure": "a calculated one from the Materials Project"}, "values": {"mean_charges_e": {"Hf": 1.71, "Ni": -0.15, "B": -0.34}, "charges_of_unlike_sites_e": {"Ni1": -0.08, "Ni2": -0.2}, "mean_basin_volumes_Å3": {"Hf": 11.8, "Ni": 10.8, "B": 7.5}}, "ground_state": {"method": "r²SCAN", "program": "our DFT code", "energy_above_hull_meV_per_atom": 0, "magnetic_order": "none"}, "run_times": {"this_property": ["Our DFT code, r²SCAN single point with Bader charges (29 atoms, 7×7×7 k-mesh): 33 s on 16 vCPUs (AMD EPYC)."]}}